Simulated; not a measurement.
{"formula": "Lu3TaO7", "space_group": "Cmcm", "property": "refractive index and optical absorption", "method": {"name": "r²SCAN by independent particles, moved to HSE06's gap, without excitons, local fields, phonons or spin–orbit coupling", "program": "dft", "known_error": "In our tests on 54 crystals with direct gaps over 1.2 eV, it missed the refractive index measured below the gap by 3% on average, while Abbe numbers were about a quarter too high, and absorption near the edge was often only half the measured."}, "notes": ["r²SCAN puts lutetium's filled 4f level too high, so it may form the valence top here or mix into it, where a real crystal's doesn't.", "The onsets share the error of HSE06's gap. In our tests on 35 oxides of early transition metals to which it gave over 4 eV, HSE06's gap was always wider than the measured one, mostly an edge of absorption, by 1.0 eV on average.", "Coordinates of k are in the reciprocal axes of the conventional cell.", "The remaining notes are on the crystal's structure and ground state.", "In a wide-gap oxide of Ti, V, Nb, Ta, Mo or W, the gap in r²SCAN is typically 0 to 15% below the measured edge of absorption, by our tests."], "structure": {"cell": {"a": 10.368, "b": 7.22, "c": 7.358}, "sites": [["Lu", "4a", 0, 0, 0], ["Lu", "8g", 0.2305, 0.2848, 0.25], ["Ta", "4b", 0, 0.5, 0], ["O", "4c", 0, 0.414, 0.25], ["O", "8g", 0.1332, 0.0208, 0.25], ["O", "16h", 0.1306, 0.3053, 0.5372]], "relaxed_in": "r²SCAN", "starting_structure": "a calculated one from the Materials Project"}, "values": {"refractive_index_at_long_wavelengths": 2.05, "electronic_permittivity": 4.19, "refractive_index_at_589_nm": 2.08, "refractive_index_at_589_nm_by_polarisation": {"along a": 2.09, "along b": 2.1, "along c": 2.06}, "birefringence_at_long_wavelengths": 0.034, "birefringence_at_589_nm": 0.039, "abbe_number": 40, "onset_of_direct_absorption_at_1_per_μm_eV": 5.2, "onset_above_band_gap_eV": 0.23, "onset_of_direct_absorption_at_10_per_μm_eV": 5.79, "direct_absorption_at_589_nm_per_μm": 0, "efficiency_of_an_ideal_solar_cell_0.5_μm_thick_by_direct_absorption_percent": 0.0}, "ground_state": {"method": "r²SCAN", "program": "dft", "energy_above_hull_meV_per_atom": 47, "magnetic_order": "none"}, "notes_on_the_results": {"notes": ["Every transition is moved up by 1.17 eV, which makes the least direct gap 5.01 eV, as in HSE06. The band gap in HSE06 is 4.97 eV, and without phonons nothing is absorbed between the two.", "The transition across r²SCAN's least direct gap, at the zone-boundary point k = (1, 0, 0), is forbidden or nearly so: its Kane energy 2|p|²/m is under 0.01 eV. The first transition at that point whose mean Kane energy is 1 eV or more lies 1.38 eV higher.", "Some polarisation reaches 1 per μm at 5.16 eV, and at 5.41 eV all of them do, a spread of 0.25 eV. By axis, it is first reached at 5.41 eV along a, 5.24 eV along b and 5.16 eV along c.", "Up to 12 eV, the mean ε₂, smoothed by 0.1 eV, has peaks of 3.9 at 6.8 eV, 5.0 at 9.7 eV and 5.5 at 11.1 eV.", "The remaining notes are on the crystal's structure and ground state.", "Another structure of this formula, one built by analogy with a form of Er₃TaO₇, in space group P-1, lies 38 meV per atom below the crystal."]}, "run_times": {"this_property": ["HSE06 single point with band energies (22 atoms, 3×3×3 k-mesh, bands at 5 k-points): 27 s on 16 vCPUs (AMD EPYC).", "r²SCAN single point with independent-particle optics (22 atoms, 60 k-points, 30-point k-mesh for the optics, 232 bands, k·p interpolation between the k-points): 94 s on 4 vCPUs (AMD EPYC).", "r²SCAN single point with independent-particle optics (22 atoms, 60 k-points, 1 k-point for the optics, 77 empty bands): 38 s on 4 vCPUs (AMD EPYC).", "Together these used 16 vCPU-minutes."]}}